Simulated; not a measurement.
{"formula": "HgCl", "space_group": "I4/mmm", "property": "the gap in a hybrid whose exact exchange follows the crystal's screening at every distance", "method": {"name": "a range-separated dielectric-dependent hybrid, starting from the crystal as relaxed in r²SCAN+rVV10", "program": "dft", "run_in": "DD-RSH-CAM with spin–orbit coupling", "in_general": "DD-RSH-CAM (Chen et al., 2018, Phys. Rev. Materials 2, 073803) has full exact exchange at short range, and at long range a share 1/ε∞, by r²SCAN. Elements beyond Ni bring spin–orbit coupling, except beside some lanthanides. Zero-point motion is omitted. On 37 semiconductors without O or Cu, at measured cells, its mean error was 0.16 eV, and plain HSE06's 0.22. Many oxides' gaps are 0.5 to 1 eV too wide. The DFT code gives the permittivity, the screening and the levels. Our own scripts fit the range, and find the band edges, taking levels between the k-mesh's points from a like hybrid of shorter range."}, "caution": "Some of these results are doubtful; see the notes after them.", "values": {"band_gap_by_DD-RSH-CAM_in_eV": 4.01, "excess_of_the_least_direct_gap_over_the_band_gap_by_DD-RSH-CAM_in_eV": 0.59, "electronic_permittivity_by_r²SCAN": 4.88, "inverse_range_of_the_screening_in_Å⁻¹": 1.24}, "structure": {"cell": {"a": 4.411, "c": 11.014}, "sites": [["Hg", "4e", 0, 0, 0.1161], ["Cl", "4e", 0, 0, 0.3389]], "relaxed_in": "r²SCAN+rVV10", "starting_structure": "a measured one from the Crystallography Open Database"}, "notes_on_the_results": {"notes": ["The DFT code calculated the crystal as relaxed in r²SCAN+rVV10, with no atom moved, and made its orbitals self-consistent in the dielectric-dependent hybrid DD-RSH-CAM. Here its share of exact exchange falls from 100% at short range to 20.5% at long range, and the rest is PBE's. The share is half way down when two electrons are 0.38 Å apart.", "The share at long range is the inverse of the electronic permittivity, which by perturbation theory in r²SCAN is 4.88, the mean of the principal values 3.99, 3.99 and 6.67. One share is a rough description of screening that differs so much by direction.", "The inverse range, μ = 1.24 Å⁻¹, is fitted to the screening, as calculated at 446 wavevectors in the random-phase approximation on r²SCAN's bands.", "Band gap in DD-RSH-CAM, with spin–orbit coupling: 4.01 eV, indirect, from the zone-boundary point k = (0.5, 0, 0.5) to a point near k = (0, 0, 0.67). The least direct gap is 4.60 eV, at the zone-boundary point k = (0, 0, 1). Without the coupling the band gap is 3.98 eV. Here k is in the reciprocal axes of the conventional cell."]}, "run_times": {"this_calculation": ["r²SCAN DFPT permittivity and Born charges with their ground state (4 atoms, 75 k-points, 144-point k-mesh for the field's response in a reduced basis): 5.2 min on 4 vCPUs (Intel Xeon).", "RPA@r²SCAN dielectric matrix at one q-point with its ground state (4 atoms, 9 k-points, 962 empty bands, 150 eV screening cutoff): 6 s on 16 vCPUs (AMD EPYC).", "DD-RSH-CAM single point (4 atoms, 75 k-points): 11 s on 16 vCPUs (Intel Xeon).", "DD-RSH-CAM's screened stand-in single point with band energies (4 atoms, 75 k-points, bands at 5 k-points): 12 s on 16 vCPUs (AMD EPYC).", "r²SCAN+SOC single point with band energies (4 atoms, 75 k-points, with a search for the band edges over many further k-points): 29 s on 16 vCPUs (Intel Xeon).", "DD-RSH-CAM+SOC single point (4 atoms, 75 k-points): 40 s on 16 vCPUs (Intel Xeon).", "DD-RSH-CAM's screened stand-in+SOC single point with band energies (4 atoms, 75 k-points, bands at 2 k-points): 94 s on 16 vCPUs (Intel Xeon).", "Together these used 72 vCPU-minutes."]}}